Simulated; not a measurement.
{"material": "amorphous SiO₂/largely crystalline HfO₂ with an oxide layer of 75% Ba and 25% W", "family": "dipole layers between amorphous silica and largely crystalline hafnia", "design": {"dopant": "W", "codopant": "Ba", "share": 75}, "added_cations_1e14_per_cm2": {"Ba": 5.44, "W": 1.81}, "method": "Learned potentials made this structure. NEP89 quenched the two films, and PET-MAD relaxed them, and then, with every mass set to 25 u, melted the middle of the stack at 5000 K, held it at 3200 K for 4.5 ps, cooled it to 1400 K in 9 ps and then to 100 K, and relaxed it. r²SCAN at 500 eV (PAW, Γ point, dipole correction) then relaxed it for up to 12 steps, towards 0.12 eV/Å. Atoms tagged 0 stayed where the potentials put them, and those tagged 2 moved as one body. The undoped stacks' and crystalline oxides' values were calculated beforehand in the DFT code, with the same PAW files. A threshold shift is the vacuum step of a blank, which is the same stack with a layer of HfO₂, less this stack's.", "check_against_measurements": "This method missed its check: for six elements, differences between mean shifts were 0.32 V off, where 0.25 was allowed and predicting no change gives 0.44. That supports a large change's direction, and not its size. The other quantities are unchecked. No measured shift was compared for Ba. No measured shift was compared for W.", "limits": "There is no silicon channel, gate metal or fixed charge, and the layer was put at the interface by hand. The potentials have no explicit long-range electrostatics. PET-MAD's energies favour large dipoles more than r²SCAN's do, so it probably exaggerates differences between layers. The slab's free faces can set its gap. The melt's height is fixed by an assumed volume for each oxide, which the added thickness mostly repeats.", "note": "This is one small glass. Its step scatters from glass to glass by 0.6 to 1.2 V, depending on the layer, so only the mean of many is a prediction. A state's shares are as the DFT code divides it among the atoms, and another division would give other shares.", "zero_of_the_shifts": "The blank only adds HfO₂ to HfO₂, which should shift nothing, yet its vacuum step lies 0.26 ± 0.05 V from that of the stack with no layer, for an unknown cause. So the zero of these shifts is unsure by about that much, and those from the blank were mostly more negative than the measured ones.", "threshold_shift_of_all_cells_V": {"mean": -1.109, "standard_error": 0.077, "cells": 126, "mean_from_the_stack_with_no_layer": -0.844}, "r2SCAN": {"vacuum_step_hafnia_less_silica_eV": -1.959, "slab_gap_eV": 3.084, "highest_filled_state_shares": {"O": 0.94, "Si": 0.04, "Hf": 0.0, "Ba": 0.02, "W": 0.0}, "lowest_empty_state_shares": {"O": 0.43, "Si": 0.0, "Hf": 0.05, "Ba": 0.02, "W": 0.51}, "threshold_shift_V": 0.031, "largest_force_left_eV_per_angstrom": 0.067, "dopants": {"Ba": {"effective_coordination_number": 5.31, "oxygen_bond_angstrom": 2.704, "share_of_its_oxygens_on_Si": 0.4, "share_of_its_oxygens_on_Hf": 0.4}, "W": {"effective_coordination_number": 3.94, "oxygen_bond_angstrom": 1.785, "share_of_its_oxygens_on_Si": 0.0, "share_of_its_oxygens_on_Hf": 0.38}}, "Si_O_Si_bridges": 45, "oxygens_on_one_Si": 6, "O_O_bonds": 0}, "structure_from_the_learned_potentials": {"cell_angstrom": [10.5, 10.5, 30.0], "elements": "O O O O Si O O Si Si Si O O Si O O O O Si Si O O O O O Si Si O Si O O O O O Si Si Si O Si Si Si Si O O O O O O Si O O O O O O O O O O Si Si Si O O Si O O Si O O O Si O O O O O Hf O O Hf O O O O Hf O O O O O O O Hf O Hf O Hf O O Hf O O Hf Hf Hf Hf O Hf Hf O O Hf O O Hf O O O O O O Hf Hf O Hf O O O O O Hf Hf Hf O O Hf O Hf O O Hf O O O O Ba Ba Ba O O O O W O Ba O O Ba O O O O Ba W", "tags": "10110100000110001001000101100101011111111000110110010101111011101001000121111222212212211111221112221112111221121212212121112112121222221221122211111111111111111111", "positions_angstrom": [[2.792, 7.107, 9.801], [8.428, 9.501, 7.457], [1.299, 2.477, 9.6], [10.205, 7.43, 12.917], [6.46, 1.243, 5.981], [7.202, 6.564, 11.817], [7.334, 5.438, 5.698], [0.918, 10.482, 6.495], [5.293, 10.36, 8.226], [8.407, 6.592, 6.156], [3.147, 2.494, 6.064], [9.277, 4.995, 12.278], [6.697, 7.882, 11.001], [2.041, 4.934, 6.034], [6.105, 4.55, 7.948], [6.341, 0.931, 7.573], [5.282, 10.448, 9.816], [0.314, 2.493, 8.308], [7.405, 8.448, 8.153], [1.91, 9.811, 10.118], [0.814, 1.424, 7.218], [8.409, 8.034, 5.326], [5.873, 8.886, 7.764], [4.543, 5.119, 10.205], [0.693, 5.272, 6.902], [5.347, 10.343, 11.434], [5.636, 1.386, 11.98], [3.574, 0.929, 6.109], [9.287, 2.164, 8.701], [5.408, 2.794, 9.768], [3.861, 0.274, 7.585], [2.058, 1.14, 11.846], [2.281, 0.068, 5.597], [0.575, 9.421, 9.289], [0.47, 8.588, 13.801], [0.157, 5.908, 12.506], [3.741, 6.504, 12.25], [1.234, 6.702, 9.679], [9.155, 1.296, 10.077], [7.651, 5.113, 12.473], [2.344, 10.063, 11.661], [7.872, 6.982, 7.648], [10.147, 10.115, 5.547], [5.003, 0.852, 5.311], [6.477, 9.251, 11.91], [0.183, 7.934, 9.718], [0.218, 3.897, 7.567], [6.438, 2.422, 10.971], [1.393, 3.486, 12.194], [9.927, 5.966, 6.131], [1.153, 6.205, 8.13], [5.276, 7.578, 10.313], [7.592, 0.254, 5.321], [1.565, 9.211, 12.752], [3.555, 4.084, 8.075], [7.618, 1.421, 10.48], [1.223, 8.036, 15.138], [6.962, 3.802, 11.656], [1.111, 2.298, 11.217], [6.264, 4.364, 6.316], [4.036, 6.617, 10.718], [9.835, 10.371, 9.744], [0.843, 5.85, 11.005], [4.898, 4.13, 8.988], [10.002, 1.888, 11.355], [6.743, 2.852, 5.866], [3.355, 4.049, 6.449], [0.902, 5.33, 13.83], [0.94, 9.397, 7.699], [4.732, 4.597, 5.761], [8.635, 9.6, 5.848], [7.627, 8.374, 9.762], [4.481, 9.567, 22.874], [0.527, 4.34, 20.686], [8.349, 7.786, 21.052], [5.866, 0.597, 20.377], [9.641, 4.344, 18.975], [7.25, 0.82, 24.633], [1.952, 9.565, 22.667], [0.71, 2.567, 24.256], [7.25, 7.823, 24.645], [3.06, 4.334, 21.038], [7.25, 4.316, 24.64], [4.807, 4.321, 24.682], [4.209, 0.994, 19.334], [4.806, 7.815, 24.684], [4.485, 2.569, 22.868], [8.301, 6.156, 18.99], [8.338, 0.886, 20.985], [2.972, 2.632, 19.076], [4.031, 0.97, 17.211], [6.686, 7.566, 16.267], [5.955, 2.568, 24.262], [9.728, 9.566, 22.876], [4.332, 4.332, 19.424], [9.648, 4.472, 17.015], [7.008, 2.614, 20.504], [4.808, 0.82, 24.684], [7.201, 6.076, 22.684], [5.954, 9.567, 24.265], [5.265, 2.697, 15.296], [5.814, 4.336, 20.843], [9.563, 0.956, 18.972], [0.705, 6.068, 24.258], [1.563, 2.567, 20.538], [1.735, 9.529, 20.509], [0.543, 7.811, 20.93], [3.367, 7.817, 23.153], [5.949, 6.068, 24.265], [0.3, 2.609, 18.904], [8.306, 4.33, 20.904], [8.614, 7.819, 23.167], [3.068, 0.88, 21.021], [7.2, 9.569, 22.68], [6.984, 6.05, 20.501], [4.484, 6.069, 22.865], [10.062, 4.321, 24.687], [4.958, 9.137, 14.738], [2.003, 7.821, 24.631], [8.412, 9.5, 19.03], [9.73, 6.071, 22.872], [1.635, 6.027, 20.584], [7.192, 9.6, 20.614], [8.254, 2.598, 18.924], [3.37, 4.319, 23.15], [5.513, 2.652, 18.998], [4.13, 4.246, 17.255], [1.957, 2.57, 22.667], [5.885, 8.065, 20.304], [2.003, 4.314, 24.624], [4.217, 7.64, 19.239], [3.372, 0.818, 23.151], [8.618, 4.32, 23.165], [10.063, 0.819, 24.685], [9.732, 2.571, 22.873], [0.708, 9.565, 24.257], [3.101, 7.759, 20.969], [8.62, 0.819, 23.162], [2.003, 0.815, 24.621], [0.343, 6.18, 18.908], [9.684, 7.797, 19.436], [1.954, 6.074, 22.672], [10.061, 7.816, 24.689], [7.205, 2.573, 22.678], [3.357, 9.608, 19.165], [7.082, 4.899, 16.475], [7.954, 9.913, 15.559], [3.693, 4.283, 13.07], [0.574, 0.714, 20.507], [3.913, 7.987, 17.206], [3.913, 9.841, 11.928], [9.991, 9.774, 14.304], [3.959, 2.64, 16.445], [2.982, 6.001, 19.052], [1.551, 10.124, 16.515], [4.441, 6.176, 15.06], [7.338, 4.886, 14.011], [10.176, 3.143, 14.111], [0.575, 9.198, 18.805], [9.671, 0.627, 17.075], [2.446, 2.734, 15.528], [5.529, 5.987, 18.964], [1.539, 5.846, 16.357], [4.98, 7.717, 15.742]]}, "structure_after_r2SCAN": {"cell_angstrom": [10.5, 10.5, 30.0], "elements": "O O O O Si O O Si Si Si O O Si O O O O Si Si O O O O O Si Si O Si O O O O O Si Si Si O Si Si Si Si O O O O O O Si O O O O O O O O O O Si Si Si O O Si O O Si O O O Si O O O O O Hf O O Hf O O O O Hf O O O O O O O Hf O Hf O Hf O O Hf O O Hf Hf Hf Hf O Hf Hf O O Hf O O Hf O O O O O O Hf Hf O Hf O O O O O Hf Hf Hf O O Hf O Hf O O Hf O O O O Ba Ba Ba O O O O W O Ba O O Ba O O O O Ba W", "tags": "10110100000110001001000101100101011111111000110110010101111011101001000121111222212212211111221112221112111221121212212121112112121222221221122211111111111111111111", "positions_angstrom": [[2.806, 7.177, 9.709], [8.428, 9.501, 7.457], [1.225, 2.512, 9.654], [10.016, 7.516, 12.63], [6.46, 1.243, 5.981], [7.077, 6.574, 11.774], [7.334, 5.438, 5.698], [0.918, 10.482, 6.495], [5.293, 10.36, 8.226], [8.407, 6.592, 6.156], [3.147, 2.494, 6.064], [9.187, 5.063, 12.033], [6.653, 7.913, 10.962], [2.041, 4.934, 6.034], [6.105, 4.55, 7.948], [6.341, 0.931, 7.573], [5.265, 10.457, 9.813], [0.314, 2.493, 8.308], [7.405, 8.448, 8.153], [1.846, 9.946, 10.074], [0.814, 1.424, 7.218], [8.409, 8.034, 5.326], [5.873, 8.886, 7.764], [4.548, 5.161, 10.178], [0.693, 5.272, 6.902], [5.278, 10.35, 11.417], [5.642, 1.369, 11.986], [3.574, 0.929, 6.109], [9.287, 2.164, 8.701], [5.313, 2.763, 9.754], [3.861, 0.274, 7.585], [2.015, 1.248, 11.878], [2.281, 0.068, 5.597], [0.537, 9.445, 9.269], [0.173, 8.722, 13.522], [0.029, 5.98, 12.34], [3.692, 6.619, 12.161], [1.257, 6.743, 9.638], [9.088, 1.252, 10.024], [7.582, 5.107, 12.306], [2.264, 10.173, 11.615], [7.872, 6.982, 7.648], [10.147, 10.115, 5.547], [5.003, 0.852, 5.311], [6.412, 9.257, 11.922], [0.196, 7.955, 9.722], [0.218, 3.897, 7.567], [6.389, 2.389, 10.908], [1.06, 3.519, 12.247], [9.927, 5.966, 6.131], [1.153, 6.205, 8.13], [5.253, 7.649, 10.231], [7.592, 0.254, 5.321], [1.432, 9.291, 12.645], [3.555, 4.084, 8.075], [7.538, 1.378, 10.387], [0.777, 8.252, 14.958], [6.939, 3.787, 11.511], [0.943, 2.314, 11.264], [6.264, 4.364, 6.316], [4.03, 6.675, 10.639], [9.744, 10.326, 9.682], [0.9, 5.861, 10.95], [4.898, 4.13, 8.988], [9.884, 1.782, 11.346], [6.743, 2.852, 5.866], [3.355, 4.049, 6.449], [0.71, 5.503, 13.723], [0.94, 9.397, 7.699], [4.732, 4.597, 5.761], [8.635, 9.6, 5.848], [7.628, 8.399, 9.766], [3.7, 9.898, 22.445], [-0.194, 4.658, 20.251], [7.605, 8.117, 20.607], [5.152, 0.953, 19.965], [8.954, 4.656, 18.578], [6.468, 1.152, 24.205], [1.171, 9.896, 22.239], [-0.072, 2.898, 23.827], [6.468, 8.154, 24.216], [2.313, 4.641, 20.6], [6.468, 4.647, 24.211], [4.025, 4.652, 24.253], [3.488, 1.27, 18.952], [4.025, 8.146, 24.256], [3.704, 2.9, 22.44], [7.582, 6.442, 18.57], [7.596, 1.226, 20.567], [2.268, 2.914, 18.597], [3.466, 1.162, 16.884], [6.359, 7.973, 16.087], [5.173, 2.899, 23.834], [8.947, 9.898, 22.448], [3.612, 4.674, 19.013], [9.073, 4.754, 16.636], [6.288, 2.923, 20.051], [4.026, 1.151, 24.256], [6.42, 6.407, 22.256], [5.172, 9.898, 23.837], [4.668, 3.015, 15.092], [5.091, 4.621, 20.409], [8.856, 1.259, 18.465], [-0.077, 6.399, 23.83], [0.843, 2.878, 20.091], [0.961, 9.857, 20.083], [-0.226, 8.156, 20.493], [2.585, 8.148, 22.724], [5.168, 6.399, 23.837], [-0.399, 2.916, 18.471], [7.571, 4.647, 20.494], [7.832, 8.15, 22.738], [2.304, 1.212, 20.604], [6.418, 9.9, 22.252], [6.27, 6.364, 20.078], [3.702, 6.401, 22.437], [9.281, 4.652, 24.258], [4.748, 9.421, 14.397], [1.222, 8.152, 24.203], [7.69, 9.859, 18.598], [8.948, 6.402, 22.444], [0.892, 6.374, 20.162], [6.479, 9.943, 20.186], [7.538, 2.927, 18.474], [2.588, 4.65, 22.722], [4.772, 2.977, 18.49], [3.406, 4.627, 16.892], [1.175, 2.901, 22.239], [5.147, 8.439, 19.905], [1.222, 4.646, 24.196], [3.506, 7.993, 18.86], [2.59, 1.149, 22.722], [7.836, 4.651, 22.736], [9.282, 1.15, 24.256], [8.951, 2.902, 22.444], [-0.073, 9.896, 23.829], [2.336, 8.093, 20.569], [7.839, 1.15, 22.734], [1.222, 1.147, 24.193], [-0.38, 6.521, 18.509], [8.937, 8.132, 18.982], [1.172, 6.405, 22.243], [9.279, 8.147, 24.26], [6.424, 2.904, 22.25], [2.577, 9.919, 18.757], [6.481, 5.132, 16.126], [7.44, 10.209, 14.758], [3.295, 4.422, 12.954], [-0.177, 1.041, 20.069], [3.484, 8.358, 16.838], [3.824, 9.894, 11.875], [9.662, 9.933, 13.868], [3.378, 2.907, 16.266], [2.269, 6.358, 18.657], [0.953, 10.458, 16.105], [4.368, 6.448, 14.828], [7.353, 4.81, 13.851], [9.756, 3.366, 14.213], [-0.189, 9.555, 18.364], [9.011, 1.024, 16.559], [1.876, 2.884, 15.339], [4.807, 6.331, 18.606], [1.033, 6.115, 16.16], [4.688, 8.055, 15.482]]}, "run_times": ["melt and quench of 2 cells with the learned potential PET-MAD, 64 runs (164 atoms): 1,806 to 5,911 s each on 4 vCPUs (AMD EPYC, Intel Xeon).", "r²SCAN relaxation, 127 runs (164 atoms): 127 to 850 s each on 16 vCPUs (AMD EPYC, Intel Xeon).", "HSE06 single point, 4 runs (164 atoms): 457 to 719 s each on 16 vCPUs (AMD EPYC)."]}